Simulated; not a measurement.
{"formula": "SrCu7F12", "space_group": "Immm", "property": "magnetic ground state among collinear orders", "method": {"name": "r²SCAN+U (U = 3 eV on Cu)", "program": "dft", "known_error": "It can choose the wrong order, or give one to a crystal that really has none, and on three antiferromagnets of divalent Cu in our tests, r²SCAN with a U made the strongest coupling 1.3 to 1.9 times the measured one. Its competing phases and elements may have used any of our builds. Put on one zero, their energies agreed within 0.13 meV per atom in nine of ten, but about one magnetic run in fifty ended in another state."}, "notes": ["The moments are spins alone, and a site's is that within a sphere whose radius is about 0.4 of its atom's shortest bond.", "A label such as Cu3 counts that element's sites, in the structure's order.", "With a U, an order of the d orbitals can distort a crystal far more than it really does."], "caution": "Some of these results are doubtful; see the notes after them.", "values": {"magnetic_order": "ferromagnetic", "kind_of_order_is_decided_in_this_method": true, "net_moment_μB_per_formula_unit": 3.0, "magnetisation_T": 0.15, "site_moments_μB": {"Cu3": 0.05, "Cu1": 0.66, "Cu4": 0.44, "F2": 0.05, "F1": 0.05, "F3": 0.05}, "spin_polarisation_at_fermi_level_percent": -100, "whole_band_gap_of_the_insulating_spin_eV": 1.59, "list_of_orders": [{"order": "parallel spins", "energy_meV_per_magnetic_atom": 0}, {"order": "spins opposed in all of the Cu1–Cu4 pairs at 3.40 Å, none of the Cu4–Cu4 pairs at 3.76 Å, none at 3.85 Å and none at 4.15 Å", "energy_meV_per_magnetic_atom": 5.0}, {"order": "spins opposed in half of the Cu1–Cu4 pairs at 3.40 Å, all of the Cu4–Cu4 pairs at 3.76 Å, none at 3.85 Å and all at 4.15 Å", "energy_meV_per_magnetic_atom": 12.8}, {"order": "spins opposed in half of the Cu1–Cu4 pairs at 3.40 Å, none of the Cu4–Cu4 pairs at 3.76 Å, all at 3.85 Å and none at 4.15 Å", "energy_meV_per_magnetic_atom": 18.9}]}, "structure": {"cell": {"a": 7.512, "b": 7.704, "c": 8.298}, "sites": [["Sr", "2a", 0, 0, 0], ["Cu", "2b", 0, 0.5, 0.5], ["Cu", "2c", 0.5, 0.5, 0], ["Cu", "2d", 0.5, 0, 0.5], ["Cu", "8k", 0.25, 0.25, 0.25], ["F", "8l", 0, 0.2901, 0.1651], ["F", "8m", 0.1793, 0, 0.2915], ["F", "8n", 0.3132, 0.1686, 0]], "relaxed_in": "r²SCAN+U (U = 3 eV on Cu)", "starting_structure": "a calculated one from the Alexandria database"}, "ground_state": {"method": "r²SCAN+U", "program": "dft", "energy_above_hull_meV_per_atom": 118}, "notes_on_the_results": {"notes": ["By their coarse meshes of k-points, the list's energies can be several meV off.", "The polarisation is averaged over about 0.1 eV, and is negative since it favours the minority spin.", "The crystal's relaxation began in space group Im-3 with 20 atoms in the primitive cell, and didn't keep that symmetry.", "The lowest calculated mixture of competing phases rests on the fitted energy of Cu, with which that metal's compounds are usually off by 0.1 eV for each of its atoms, and seldom by over 0.3. Alloys and other metal-rich compounds of Cu are left out in r²SCAN+U, and one of them might lower the mixture.", "The pairs that F bridges at over 140° are Cu–F–Cu at 3.85 Å (144°).", "This is the lowest state found from 14 collinear starts. The list's distances and energies, per magnetic atom, are from rougher runs with fewer k-points, on the structure relaxed from parallel spins. With the full k-points, and relaxed only where that promised a gain, the best other state lies 4.5 meV per magnetic atom higher. The list leaves out further states, from +19.1 up. The atoms that count as magnetic here are 5/7 of the Cu.", "The electrons with a U may settle in several states, and this is the lowest that a search found in this cell. The orbitals with a U have less symmetry than the starting structure, and the atoms were free to follow. A run that starts from free atoms' orbitals, with high parallel spins, ends instead in another metallic state. That lies 8 meV per atom above the lowest state that a search of the orbitals finds, with both on a starting guess that a learned potential had relaxed and DFT hadn't.", "The ground state's Fermi level lies about 0.7 eV below a gap of about 0.3 eV, with 3 holes between them for every 20 atoms. It is a half-metal, with its gap in the majority spin.", "The crystal comes out as a metal with its U, which suits insulators: a U favours moments, and an order of charges or orbitals that would open a gap can be missed."]}}